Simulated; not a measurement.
{"title": "Inhibitor's displacement, on α-cristobalite SiO₂(101) with 4.9 single silanols per nm²: first SiMe₃(NMe₂) binds at O–H and loses NMe₂ as HNMe₂; and in this step Ti(OiPr)₄ displaces the grafted silyl group, which leaves with OiPr", "sort": "inhibitor's displacement", "process": "Steps of this sort occur in area-selective deposition. These molecules and this surface are one of many combinations that were calculated for comparison, and need not be a working process.", "equation": "O–SiMe₃* + Ti(OiPr)₄ → O–Ti(OiPr)₃* + SiMe₃(OiPr)", "notation": "A star marks what is bound to the surface. The atoms before a grafted atom count the surface's hydrogens that its ligands have taken, and it may be bonded to more. Me is methyl, NMe₂ is dimethylamido and OiPr is isopropoxo.", "surface": "α-cristobalite SiO₂(101) with 4.9 single silanols per nm², carrying the product of O–H* + SiMe₃(NMe₂) → O–SiMe₃* + HNMe₂. Its Si atom is bonded to one O of the face's own", "molecules": ["SiMe₃(NMe₂), (dimethylamino)trimethylsilane (DMATMS)", "Ti(OiPr)₄, tetraisopropoxotitanium (TTIP)"], "series": [{"series": "on α-cristobalite SiO₂(101) with 4.9 single silanols per nm²: first SiMe₃(NMe₂) binds at O–H and loses NMe₂ as HNMe₂; and in this step TiL₄ displaces the grafted silyl group, which leaves with L", "what_changes": "the ligand L", "here": "OiPr"}], "method": {"slab": "The slab was cut from the bulk crystal, with two sheets of tetrahedra. Its lowest layers are held at the bulk's places, and their cut bonds are capped with H. Its top was annealed with the learned potential PET-MAD-S 1.6, and r²SCAN+rVV10 then chose among several forms. The cell has r²SCAN+rVV10's own lattice constants. For this record DFT relaxed all but the 40 held atoms of the slab's 124 (Si₃₃C₃H₂₄O₆₄), in a periodic cell of 12.86 by 12.86 Å at 99° (1.63 nm²) that is 27.5 Å high.", "dft": "Plane-wave PAW DFT in our DFT code, with a cutoff of 540 eV (around which the plane waves fade out), the Γ point alone, Gaussian smearing of 0.01 eV and a dipole correction. Each gas is one molecule in a box, at the same cutoff. Structures were converged on r²SCAN+rVV10's own forces, to 0.03 eV/Å unless a doubt says otherwise, by our optimiser, in which a learned potential only chooses the next point. Each energy is then a single point with a search for lower electronic states, magnetic ones included. The values in HSE06-D3(BJ), rev-vdW-DF2, RPBE and ωB97M-V are such single points on r²SCAN+rVV10's structures, and not those methods' own minima or saddles. RPBE has no dispersion term, so can put a state that dispersion binds, as it does a large adsorbed molecule, far too high.", "search": "Paths were searched with the potential PET-MAD (PET-MAD-S 1.6, learned from r²SCAN without spin), with D3(BJ) added. From 2 choices of reacting atoms it relaxed 432 poses with the bonds half made, tried to climb from 71 of them to saddles, and drove the bonds from 30 other starts, and found 14 paths, repeats included. A second learned potential made 188 further searches for saddles and relaxed 200 poses of the adsorbed gas. The path that is given began as the second potential's proposal. 8 of the lowest paths were then tried in DFT. The record gives one that runs downhill from the gas if there is one, and otherwise the lowest, preferring those without side reactions. Each saddle has a negative curvature in DFT, and was followed down on both sides. A lower path, or another reaction altogether, may exist. Any barrier between the gas and the path's start wasn't searched for in DFT.", "zero_point_terms": "They are harmonic, from the vibrations of 12 atoms at and around the reacting bonds, with all the others held. Each is for r²SCAN+rVV10's own states, and needn't suit a method whose value is between others. None is given for a value whose free molecule isn't wholly among those atoms.", "warnings": "The optimiser's points go through the program's interface for dynamics, which can warn of a trajectory's energy whenever the search jumps to an unrelated structure. A real change of electronic state at a given structure shows against its single point, and is then listed as a doubt."}, "known_errors": ["This sort of step hasn't been checked against measurements. Where 17 of our saddles' energies from the gas were set against experiments, mostly for small molecules on silicon and metals, r²SCAN+rVV10 was off by 0.38 eV on average (70% of their mean size), and too low in 16. On the same structures the error was 0.30 eV (55%) in rev-vdW-DF2, 0.28 eV (51%) in RPBE.", "In 97 random steps of this kind, searched with one potential, a second search with twice the tries found a path more than 0.1 eV lower, or one with no barrier, in 16, where barriers averaged 0.9 eV. Three slower ones hadn't ended, and neither search can find a mechanism that wasn't among its routes.", "On our structures, mostly of non-metals, VASP's single points repeated 133 of r²SCAN+rVV10's barriers to 0.008 eV on average (1% of their mean size), and 159 reaction energies to 0.012 eV (1%). A finer k-mesh moved such values by under 0.01 eV on average (under 1%), and by 0.17 eV at most.", "Energies are electronic ones, extrapolated to no smearing, with no zero-point, thermal or entropy terms and no spin–orbit coupling. They hold for this slab and coverage, and the slab's size wasn't varied for this case."], "doubts": ["Some of these results are doubtful; see the notes after them."], "reacting_bonds": {"site_and_mechanism": "across the silyl group's Si–O bond", "bonds_to_form": ["Ti125–O98", "Si112–O129"], "bonds_to_break": ["Si112–O98"], "bonds_free_to_break_or_stay": ["Ti125–O129"]}, "outcome": "One saddle was found on the path.", "values": [{"quantity": "barrier", "definition": "The energy of the saddle less that of the adsorbed complex. The path itself starts 1.00 eV above the latter, and no barrier between those two was calculated.", "eV": {"r²SCAN+rVV10": 2.12, "HSE06-D3(BJ)": 2.33, "rev-vdW-DF2": 2.15, "RPBE": 2.89, "ωB97M-V": 2.03}, "agreement": "The slab's 4 methods with dispersion span 0.30 eV, or 14% of r²SCAN+rVV10's value.", "zero_point_term_to_add_eV": {"r²SCAN+rVV10": -0.04}}, {"quantity": "saddle's energy from the gas", "definition": "The energy of the saddle less that of the reactants apart. It's negative where the saddle lies below the gas's level.", "eV": {"r²SCAN+rVV10": 0.67, "HSE06-D3(BJ)": 0.8, "rev-vdW-DF2": 0.8, "RPBE": 3.16, "ωB97M-V": 0.55}, "agreement": "The slab's 4 methods with dispersion agree on the sign, and span 0.25 eV, or 37% of r²SCAN+rVV10's value. RPBE, without dispersion, has the same sign as r²SCAN+rVV10."}, {"quantity": "reverse barrier", "definition": "The energy of the saddle less that of the path's end.", "eV": {"r²SCAN+rVV10": 1.53, "HSE06-D3(BJ)": 1.68, "rev-vdW-DF2": 1.48, "RPBE": 2.0, "ωB97M-V": 1.5}, "agreement": "The slab's 4 methods with dispersion span 0.20 eV, or 13% of r²SCAN+rVV10's value.", "zero_point_term_to_add_eV": {"r²SCAN+rVV10": -0.04}}, {"quantity": "largest rise", "definition": "Each method's own largest rise from one state to a later one, between the reactants and the products, among the states that it calculated. In r²SCAN+rVV10 it's from the adsorbed complex to the saddle.", "eV": {"r²SCAN+rVV10": 2.12, "HSE06-D3(BJ)": 2.33, "rev-vdW-DF2": 2.15, "RPBE": 3.16, "ωB97M-V": 2.03}, "agreement": "The slab's 4 methods with dispersion span 0.30 eV, or 14% of r²SCAN+rVV10's value.", "zero_point_term_to_add_eV": {"r²SCAN+rVV10": -0.04}}, {"quantity": "adsorption energy", "definition": "The energy of the adsorbed complex less that of the reactants apart. It's negative where the gas binds, before it reacts. Only places near the reacting sites were searched.", "eV": {"r²SCAN+rVV10": -1.46, "HSE06-D3(BJ)": -1.53, "rev-vdW-DF2": -1.35, "RPBE": 0.27, "ωB97M-V": -1.49}, "agreement": "The slab's 4 methods with dispersion agree on the sign, and span 0.18 eV, or 12% of r²SCAN+rVV10's value. RPBE, without dispersion, has the opposite sign to r²SCAN+rVV10."}, {"quantity": "reaction energy", "definition": "The energy of the products apart less that of the reactants apart. It's negative where the step releases energy. The surface after was relaxed from this path's end, and may not be in its lowest form.", "eV": {"r²SCAN+rVV10": -0.51, "HSE06-D3(BJ)": -0.52, "rev-vdW-DF2": -0.43, "RPBE": 0.17, "ωB97M-V": -0.54}, "agreement": "The slab's 4 methods with dispersion agree on the sign, and span 0.11 eV, or 22% of r²SCAN+rVV10's value. RPBE, without dispersion, has the opposite sign to r²SCAN+rVV10."}, {"quantity": "reaction energy to the lowest product found", "definition": "The same equation's energy, to the lowest product of a separate search over sites and conformers, which a learned potential proposed and DFT relaxed. No path to that product was calculated. This case's series take this value. Its route or site, before it relaxed: across the silyl group's Si–O bond. In it O98 is bonded to Si74 and Ti125; Ti125 is bonded to O151, O140, O98 and O162.", "eV": {"r²SCAN+rVV10": -0.73, "HSE06-D3(BJ)": -0.73, "rev-vdW-DF2": -0.63, "RPBE": 0.08, "ωB97M-V": -0.74}, "agreement": "The slab's 4 methods with dispersion agree on the sign, and span 0.11 eV, or 15% of r²SCAN+rVV10's value. RPBE, without dispersion, has the opposite sign to r²SCAN+rVV10."}, {"quantity": "reaction energy before anything leaves", "definition": "The energy of the path's end less that of the reactants apart.", "eV": {"r²SCAN+rVV10": -0.86, "HSE06-D3(BJ)": -0.88, "rev-vdW-DF2": -0.68, "RPBE": 1.16, "ωB97M-V": -0.95}, "agreement": "The slab's 4 methods with dispersion agree on the sign, and span 0.27 eV, or 31% of r²SCAN+rVV10's value. RPBE, without dispersion, has the opposite sign to r²SCAN+rVV10."}, {"quantity": "desorption energy of what leaves", "definition": "The energy of the products apart less that of the path's end. It includes the surface's relaxation afterwards, and no barrier to it was searched for.", "eV": {"r²SCAN+rVV10": 0.35, "HSE06-D3(BJ)": 0.37, "rev-vdW-DF2": 0.25, "RPBE": -0.99, "ωB97M-V": 0.41}, "agreement": "The slab's 4 methods with dispersion agree on the sign, and span 0.16 eV, or 46% of r²SCAN+rVV10's value. RPBE, without dispersion, has the opposite sign to r²SCAN+rVV10."}], "notes": ["No rate is given, since the barrier or the vibrations that were calculated don't support one."], "states": {"about": "All of these are r²SCAN+rVV10's, unless a key names another method. An atom's number is its place in the cell, and a bonded neighbour is any atom within about 1.3 times the sum of the covalent radii, which at a saddle can be a mere contact. Energies count from the surface before the step, with any arriving gas far away. An imaginary wavenumber is from DFT's curvature along a direction that the optimiser's model gave, so its size is a lower limit. A slab's gap and edges are those of the whole thin slab at its k-points, surface states and underside included, so they aren't the material's own. Where a molecule has no bound empty level, its LUMO is a state of its box. The dipole is the whole cell's, and is positive where its positive end is on top.", "in_order": [{"state": "the surface before the step", "is": "a minimum", "lengths_Å": {"Si112–O98": 1.67}, "bonded_neighbours_Å": {"O98": "Si74 1.60, Si112 1.67", "Si112": "O98 1.67, C121 1.86, C117 1.86, C113 1.86"}, "bader_charges_e": {"O98": -1.69, "Si112": 3.05}, "gap_eV": {"r²SCAN+rVV10": 5.97, "HSE06-D3(BJ)": 6.82}, "band_edges_from_the_vacuum_eV": {"r²SCAN+rVV10": {"highest_filled": -7.32, "lowest_empty": -1.35}, "HSE06-D3(BJ)": {"highest_filled": -7.99, "lowest_empty": -1.17}}, "dipole_e_Å": 0.13}, {"state": "the arriving gas", "is": "a molecule of TiC₁₂H₂₈O₄", "lengths_Å": {"Ti125–O129": 1.8}, "bonded_neighbours_Å": {"Ti125": "O129 1.80, O140 1.80, O151 1.81, O162 1.81", "O129": "C127 1.41, Ti125 1.80"}, "bader_charges_e": {"Ti125": 2.26, "O129": -1.18}, "homo_lumo_gap_eV": {"r²SCAN+rVV10": 4.69, "HSE06-D3(BJ)": 5.96}}, {"state": "the adsorbed complex", "is": "a minimum off the path, the lowest that was found with the gas whole, which may lie at another site", "energy_eV": -1.46, "lengths_Å": {"Ti125–O129": 1.8, "O162–H103": 1.67, "O140–H111": 1.73}, "bonded_neighbours_Å": {"H103": "O100 0.99", "H111": "O107 0.98", "Ti125": "O151 1.79, O129 1.80, O140 1.83, O162 1.83", "O129": "C127 1.43, Ti125 1.80", "O140": "C138 1.44, Ti125 1.83", "O162": "C160 1.44, Ti125 1.83"}, "bader_charges_e": {"H103": 0.66, "H111": 0.65, "Ti125": 2.26, "O129": -1.13, "O140": -1.17, "O162": -1.17, "sum over the atoms from the gas": 0.09}, "gap_eV": {"r²SCAN+rVV10": 4.43, "HSE06-D3(BJ)": 5.7}, "dipole_e_Å": 0.5}, {"state": "the path's start", "is": "a minimum", "energy_eV": -0.46, "lengths_Å": {"Ti125–O98": 3.96, "Si112–O129": 3.46, "Si112–O98": 1.66, "Ti125–O129": 1.79}}, {"state": "the saddle", "is": "a saddle", "energy_eV": 0.67, "lengths_Å": {"Ti125–O98": 3.39, "Si112–O129": 1.78, "Si112–O98": 2.36, "Ti125–O129": 2.0}, "angles_deg": {"Si112–O98–Ti125": 69, "O129–Ti125–O98": 51, "O98–Si112–O129": 78, "Ti125–O129–Si112": 126}, "imaginary_wavenumber_per_cm": 92, "bonded_neighbours_Å": {"O98": "Si74 1.58", "Si112": "O129 1.78, C121 1.86, C117 1.87, C113 1.91", "Ti125": "O162 1.75, O151 1.77, O140 1.80, O129 2.00", "O129": "C127 1.50, Si112 1.78, Ti125 2.00"}, "bader_charges_e": {"O98": -1.61, "Si112": 3.01, "Ti125": 2.25, "O129": -1.34}, "gap_eV": {"r²SCAN+rVV10": 3.37, "HSE06-D3(BJ)": 4.65}, "dipole_e_Å": 1.22}, {"state": "the path's end", "is": "a minimum", "energy_eV": -0.86, "lengths_Å": {"Ti125–O98": 1.87, "Si112–O129": 1.65, "Si112–O98": 5.41, "Ti125–O129": 5.62}, "bonded_neighbours_Å": {"O98": "Si74 1.62, Ti125 1.87", "Si112": "O129 1.65, C121 1.86, C113 1.86, C117 1.88", "Ti125": "O151 1.78, O162 1.80, O140 1.80, O98 1.87", "O129": "C127 1.43, Si112 1.65"}, "bader_charges_e": {"O98": -1.49, "Si112": 3.04, "Ti125": 2.27, "O129": -1.42}, "gap_eV": {"r²SCAN+rVV10": 3.74, "HSE06-D3(BJ)": 4.96}, "dipole_e_Å": 0.47}, {"state": "the surface after the step", "is": "a minimum", "lengths_Å": {"Ti125–O98": 1.83}, "bonded_neighbours_Å": {"O98": "Si74 1.62, Ti125 1.83", "Ti125": "O151 1.77, O140 1.83, O98 1.83, O162 1.83"}, "bader_charges_e": {"O98": -1.46, "Ti125": 2.27}, "gap_eV": {"r²SCAN+rVV10": 4.57, "HSE06-D3(BJ)": 5.86}, "band_edges_from_the_vacuum_eV": {"r²SCAN+rVV10": {"highest_filled": -6.76, "lowest_empty": -2.2}, "HSE06-D3(BJ)": {"highest_filled": -7.56, "lowest_empty": -1.7}}, "dipole_e_Å": 0.7}, {"state": "the leaving gas", "is": "a molecule of SiC₆H₁₆O", "lengths_Å": {"Si112–O129": 1.65}, "bonded_neighbours_Å": {"Si112": "O129 1.65, C117 1.86, C113 1.87, C121 1.87", "O129": "C127 1.43, Si112 1.65"}, "bader_charges_e": {"Si112": 3.05, "O129": -1.41}, "homo_lumo_gap_eV": {"r²SCAN+rVV10": 6.15, "HSE06-D3(BJ)": 6.57}}]}, "structures": {"about": "Positions in Å of the reacting groups and the atoms that hold them, with the vacuum along +z. The slab is periodic in its plane, so two bonded atoms may be printed a cell apart. The minima and saddles are r²SCAN+rVV10's.", "the path's start": "Si74 1.28 10.57 12.64; O98 1.55 11.03 14.17; Si112 1.37 11.97 15.52; C113 1.70 11.30 17.24; H114 2.73 10.95 17.35; H115 1.59 12.18 17.88; H116 1.02 10.54 17.61; C117 2.69 13.31 15.50; H118 2.47 14.10 16.23; H119 2.97 13.77 14.54; H120 3.61 12.83 15.84; C121 -0.40 12.54 15.52; H122 -0.75 12.77 14.52; H123 -0.56 13.42 16.16; H124 -1.04 11.74 15.90; Ti125 2.95 8.21 16.58; C126 -0.94 8.08 15.26; C127 -0.13 8.63 16.41; C128 -0.42 7.91 17.72; O129 1.25 8.56 16.11; H130 -0.66 8.56 14.33; H131 -0.77 7.00 15.18; H132 -2.01 8.25 15.43; H133 -0.38 9.69 16.53; H134 -0.15 6.85 17.63; H135 0.16 8.34 18.54; H136 -1.48 7.98 17.96; C137 4.65 4.75 15.96; C138 3.39 5.43 15.45; C139 2.15 5.01 16.21; O140 3.58 6.84 15.55; H141 5.53 5.09 15.39; H142 4.80 4.98 17.01; H143 4.58 3.67 15.84; H144 3.25 5.21 14.39; H145 1.27 5.53 15.82; H146 1.98 3.94 16.11; H147 2.25 5.25 17.28; C148 2.48 6.43 20.19; C149 3.23 7.65 19.69; C150 2.78 8.93 20.38; O151 3.03 7.77 18.30; H152 2.64 6.30 21.27; H153 1.41 6.53 20.01; H154 2.83 5.53 19.69; H155 4.30 7.51 19.86; H156 1.71 9.09 20.23; H157 3.32 9.79 19.97; H158 2.98 8.87 21.45; C159 6.14 8.44 17.14; C160 5.55 9.69 16.51; C161 5.71 10.90 17.41; O162 4.16 9.53 16.19; H163 7.22 8.57 17.28; H164 5.99 7.56 16.51; H165 5.69 8.24 18.12; H166 6.06 9.88 15.57; H167 6.77 11.07 17.63; H168 5.31 11.79 16.93; H169 5.19 10.74 18.36", "the saddle": "Si74 1.36 10.61 12.64; O98 1.74 11.02 14.12; Si112 0.85 11.58 16.23; C113 0.24 11.83 18.02; H114 0.99 11.50 18.75; H115 0.07 12.89 18.20; H116 -0.69 11.31 18.26; C117 2.40 12.62 16.33; H118 2.12 13.56 16.83; H119 2.89 12.83 15.38; H120 3.14 12.14 16.98; C121 -0.60 12.15 15.21; H122 -0.25 12.70 14.34; H123 -1.27 12.77 15.81; H124 -1.19 11.31 14.83; Ti125 2.73 8.80 16.49; C126 -0.56 8.37 15.20; C127 -0.31 9.13 16.48; C128 -0.36 8.27 17.72; O129 1.02 9.82 16.37; H130 -0.54 9.03 14.33; H131 0.19 7.59 15.06; H132 -1.55 7.91 15.24; H133 -1.03 9.94 16.58; H134 0.31 7.41 17.65; H135 -0.09 8.85 18.61; H136 -1.38 7.90 17.83; C137 4.37 5.48 15.79; C138 2.99 5.94 15.36; C139 1.90 5.32 16.21; O140 2.91 7.38 15.40; H141 5.16 5.92 15.17; H142 4.54 5.75 16.84; H143 4.44 4.40 15.69; H144 2.83 5.68 14.30; H145 0.91 5.64 15.89; H146 1.95 4.23 16.11; H147 2.05 5.58 17.26; C148 2.45 7.10 20.26; C149 3.31 8.02 19.42; C150 3.45 9.40 20.03; O151 2.72 8.14 18.13; H152 2.90 6.96 21.24; H153 1.45 7.52 20.38; H154 2.35 6.12 19.78; H155 4.30 7.57 19.28; H156 2.47 9.85 20.17; H157 4.04 10.05 19.37; H158 3.95 9.35 20.99; C159 6.26 8.73 17.01; C160 5.62 9.93 16.35; C161 6.00 11.24 17.00; O162 4.18 9.79 16.40; H163 7.35 8.80 16.92; H164 5.94 7.80 16.53; H165 6.01 8.69 18.08; H166 5.87 9.95 15.29; H167 7.08 11.37 16.92; H168 5.52 12.07 16.49; H169 5.73 11.24 18.06", "the path's end": "Si74 1.30 10.50 12.53; O98 1.57 10.80 14.10; Si112 -2.92 12.27 16.73; C113 -3.24 13.57 18.02; H114 -2.50 13.51 18.82; H115 -3.20 14.57 17.59; H116 -4.23 13.44 18.47; C117 -1.21 12.53 16.00; H118 -0.90 13.58 16.07; H119 -1.15 12.23 14.95; H120 -0.47 11.94 16.54; C121 -4.21 12.31 15.38; H122 -3.95 11.67 14.54; H123 -4.30 13.33 14.99; H124 -5.20 12.01 15.73; Ti125 2.19 9.84 15.58; C126 -1.93 9.09 16.23; C127 -3.17 9.55 16.98; C128 -3.53 8.60 18.10; O129 -2.97 10.84 17.56; H130 -1.71 9.74 15.38; H131 -1.07 9.10 16.90; H132 -2.07 8.08 15.84; H133 -4.01 9.60 16.27; H134 -2.70 8.51 18.80; H135 -4.40 8.97 18.65; H136 -3.77 7.60 17.71; C137 2.59 5.68 15.39; C138 1.68 6.81 15.84; C139 1.54 6.88 17.34; O140 2.19 8.05 15.32; H141 2.69 5.67 14.30; H142 3.59 5.79 15.83; H143 2.18 4.72 15.71; H144 0.69 6.67 15.39; H145 0.89 7.71 17.63; H146 1.09 5.95 17.71; H147 2.52 7.01 17.82; C148 0.28 10.37 19.23; C149 1.52 10.67 18.40; C150 1.89 12.15 18.41; O151 1.28 10.26 17.05; H152 0.44 10.69 20.26; H153 -0.59 10.89 18.82; H154 0.07 9.30 19.23; H155 2.36 10.09 18.77; H156 1.05 12.75 18.07; H157 2.74 12.33 17.76; H158 2.15 12.46 19.43; C159 5.08 8.56 17.26; C160 5.17 9.89 16.55; C161 5.59 11.01 17.48; O162 3.90 10.25 15.97; H163 6.06 8.29 17.66; H164 4.76 7.77 16.58; H165 4.37 8.62 18.09; H166 5.87 9.82 15.72; H167 6.61 10.83 17.85; H168 5.58 11.97 16.96; H169 4.92 11.07 18.35"}, "notes_on_the_results": {"doubts": ["The path's start lies 1.00 eV above the adsorbed complex. No path up to it was converged, so a higher saddle may lie there. Or a much easier way may start from that complex.", "Another proposed path, which might be lower, came to nothing in DFT. The path has a hump, at which no saddle was found."]}, "run_times": ["search for the lowest product with the learned potential PET-MAD and D3(BJ), 2 runs (134 to 169 atoms): 604 to 1,647 s each on 16 vCPUs (AMD EPYC).", "first guesses at the step's saddles with the learned potential PET-MAD and D3(BJ), 3 runs (134 to 169 atoms): 273 to 1,459 s each on 16 vCPUs (AMD EPYC, Intel Xeon).", "relaxations with a learned potential, and not DFT, 4 runs (124 to 169 atoms): 37 to 83 s each on one shared H100.", "checks of the proposed structures with the learned potential PET-MAD and D3(BJ), 4 runs (134 to 169 atoms): 56 to 1,096 s each on 8 vCPUs (AMD EPYC, Intel Xeon).", "r²SCAN+rVV10 relaxation in our DFT code, with the learned potential PET-MAD choosing the steps, 25 runs (112 to 169 atoms): 32 to 387 s each on 16 vCPUs (AMD EPYC, Intel Xeon).", "r²SCAN+rVV10 single point in our DFT code, with a search for lower electronic states, 28 runs (112 to 169 atoms): 43 to 303 s each on 16 vCPUs (AMD EPYC, AMD EPYC 9R45, Intel Xeon).", "r²SCAN+rVV10 relaxation of a molecule in our DFT code, with the learned potential PET-MAD choosing the steps, 3 runs (22 to 24 atoms): 37 to 169 s each on 8 vCPUs (AMD EPYC, Intel Xeon).", "r²SCAN+rVV10 single point of a molecule in our DFT code, with a search for lower electronic states, 3 runs (22 to 24 atoms): 52 to 177 s each on 8 vCPUs (AMD EPYC, Intel Xeon).", "search for the step's paths with the learned potential PET-MAD and D3(BJ), 2 runs (169 atoms): 23,111 to 26,420 s each on 16 vCPUs (AMD EPYC).", "searches for saddles and their ends with a learned potential, and not DFT, 6 runs (169 atoms): 54 to 595 s each on one shared H100.", "turning groups about their bonds, with no energies, 2 runs: 3 s each on 4 vCPUs (Intel Xeon).", "r²SCAN+rVV10 relaxation of a molecule in our DFT code, with the learned potential PET-MAD choosing the steps (45 atoms): 53 s on 16 vCPUs (AMD EPYC).", "r²SCAN+rVV10 single point of a molecule in our DFT code, with a search for lower electronic states (45 atoms): 74 s on 16 vCPUs (AMD EPYC).", "r²SCAN+rVV10 search for saddles and their ends in our DFT code, with the learned potential PET-MAD choosing the steps, 2 runs (169 atoms): 8,975 to 18,131 s each on 16 vCPUs (Intel Xeon).", "rev-vdW-DF2 single point in our DFT code, with a search for lower electronic states, 6 runs (124 to 169 atoms): 42 to 107 s each on 16 vCPUs (AMD EPYC, Intel Xeon).", "RPBE single point in our DFT code, with a search for lower electronic states, 6 runs (124 to 169 atoms): 31 to 92 s each on 16 vCPUs (AMD EPYC, AMD EPYC 9755, Intel Xeon).", "HSE06-D3(BJ) single point in our DFT code, with a search for lower electronic states, 4 runs (145 to 169 atoms): 15 to 20 s each on one H100.", "ωB97M-V single point in our DFT code, with a search for lower electronic states, 4 runs (145 to 169 atoms): 28 to 36 s each on one H100.", "rev-vdW-DF2 single point of a molecule in our DFT code, with a search for lower electronic states (45 atoms): 37 s on 16 vCPUs (AMD EPYC).", "RPBE single point of a molecule in our DFT code, with a search for lower electronic states (45 atoms): 30 s on 16 vCPUs (AMD EPYC).", "HSE06-D3(BJ) single point of a molecule in our DFT code, with a search for lower electronic states (45 atoms): 26 s on one H200.", "ωB97M-V single point of a molecule in our DFT code, with a search for lower electronic states (45 atoms): 27 s on one H200.", "rev-vdW-DF2 single point of a molecule in our DFT code, with a search for lower electronic states, 2 runs (24 atoms): 31 to 92 s each on 8 vCPUs (AMD EPYC 9755, Intel Xeon).", "RPBE single point of a molecule in our DFT code, with a search for lower electronic states, 2 runs (24 atoms): 20 to 61 s each on 8 vCPUs (AMD EPYC 9755, Intel Xeon).", "HSE06-D3(BJ) single point of a molecule in our DFT code, with a search for lower electronic states, 2 runs (24 atoms): 11 to 14 s each on one H100.", "ωB97M-V single point of a molecule in our DFT code, with a search for lower electronic states, 2 runs (24 atoms): 14 to 16 s each on one H100.", "HSE06-D3(BJ) single point in our DFT code, with a search for lower electronic states (124 atoms): 212 s on 16 vCPUs (AMD EPYC).", "ωB97M-V single point in our DFT code, with a search for lower electronic states (124 atoms): 459 s on 16 vCPUs (AMD EPYC).", "r²SCAN+rVV10 force constants by finite differences in our DFT code, 9 runs (45 to 169 atoms): 350 to 1,205 s each on 16 vCPUs (AMD EPYC, Intel Xeon).", "r²SCAN+rVV10 force constants by finite differences in our DFT code, 2 runs (24 atoms): 581 to 1,109 s each on 8 vCPUs (AMD EPYC 9755, Intel Xeon).", "HSE06-D3(BJ) single point in our DFT code, with a search for lower electronic states (124 atoms): 19 s on one H200.", "ωB97M-V single point in our DFT code, with a search for lower electronic states (124 atoms): 26 s on one H200.", "rev-vdW-DF2 single points on 4 structures in our DFT code, with a search for lower electronic states (169 atoms): 398 s on 16 vCPUs (Intel Xeon).", "RPBE single points on 4 structures in our DFT code, with a search for lower electronic states (169 atoms): 460 s on 16 vCPUs (Intel Xeon).", "HSE06-D3(BJ) single points on 4 structures in our DFT code, with a search for lower electronic states (169 atoms): 63 s on one H100.", "ωB97M-V single points on 4 structures in our DFT code, with a search for lower electronic states (169 atoms): 117 s on one H100."]}